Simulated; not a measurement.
{"film": "amorphous In–Zn oxide (In:Zn = 1:1)", "defect": "one added O", "series": "Added O atoms in amorphous In–Zn oxide (In:Zn = 1:1), from site to site", "method": "Plane-wave PAW DFT in our DFT code, at the one k-point (¼, ¼, ¼) and at the film's own fixed lattice. r²SCAN found the structures, with the middle of a smooth cutoff at 330 eV in the searches and then at 540 eV. HSE06, DD-PBE0 and HISS are single points at those structures, at 510 eV. DD-PBE0 has 1/ε∞ = 0.248 of exact exchange, by the film's calculated ε∞, and HISS is a double range-separated hybrid. An even number of electrons was relaxed without spin, and then tested for a lower magnetic state in r²SCAN, but in the hybrids only at a peroxide's saddles with a narrow gap. \"HSE06, relaxed\" is no single point, but has each structure converged again in HSE06. At each charge DFT relaxed starting structures about the site. Where a first round of those gave a form of the wanted sort, with an even number of electrons, a learned potential proposed more. The lowest form of that sort was taken, which needn't be the lowest in the cell. Where hops were searched, it then settled, step by step, into any lower minimum that it reaches with its charge kept, either over less than 0.2 eV or, if that minimum is no hop away, by a way no higher than its lowest hop. The film wasn't annealed about it. At −2 the added O is an oxide ion like the rest, and is taken to be the one that is left over when all O are matched to the perfect film's sites by the least movement. At 0 two O are bonded, as a peroxide. The first starts lay within about 3.5 Å of the chosen O, and were followed wherever they relaxed to. The charge −1, which has one hole within 4.2 Å of the added O, was searched from their forms. A single hole counts as trapped if two atoms have at least 0.45 of its spin in r²SCAN, by Hirshfeld's moments. r²SCAN tends to spread a hole, and to distort the film too little about it. It may find none where a hybrid would, and the hybrids' single points may bind one too weakly. That, or a missed form, would make the correlation energy U too low. So a hole was also relaxed in HSE06 directly, with the metals pushed back from one O near the defect, and the spin set there. It began from r²SCAN's lowest minimum, or from the form with no hole, and r²SCAN's starts may include its result. In \"HSE06, relaxed\", levels and comparisons between sites take the lower of the two forms, unless that hole went over 4.2 Å away. Where it's over 0.1 eV the lower, those comparisons leave out the other methods' values that involve this charge, as a film's means always do. They leave out those values in every method where HSE06's hole didn't stay at the defect, and r²SCAN's lies over 0.2 eV above one that spread or went elsewhere. A formation energy has the Fermi level at the same method's conduction edge, counts O from ½O₂ at rest, and has Kumagai and Oba's correction for a charge's images. A level (q/q′) is the Fermi level at which those charges' lowest forms tie. Unless they say otherwise, levels are counted from the same method's conduction edge in the perfect cell, with its atoms at rest, so a positive one is in the band. The valence edge is that cell's highest filled level, and a level under it means that the holes would rather be in the band. Two charges' forms may lie at different places, and what is calculated from both then includes the energy of that move. The edges are from a 2×2×2 mesh through Γ. Electrons that spread over more than a quarter of the atoms are the band's, and give no value. Atoms' charges and spins, lengths and harmonic wavenumbers are r²SCAN's, the last with all but the defect's own atoms held. A free energy adds the ideal gases, those atoms' modes and an O₂'s spin states, less the chosen O's three modes for each O of the film that those atoms include or replace, and no other change in the film's vibrations or edges. To see whether the glass itself had relaxed, each of r²SCAN's forms was undone and relaxed, which can miss a gain. A form one hop away wasn't, and may include one. It's the end of a hop that was recorded, and others may end lower. In, Ga and Zn count as bonded to O, F or N within 2.65, 2.35 and 2.5 Å, and to Cl within 0.35 more. Two anions are bonded within 2.1 Å, or 2.3 with Cl. A metal's count of O leaves out an added O₂. Its bond to O is broken or made if it passes that length by 0.15 Å on both sides. Coordinates are in Å from the middle of the defect's anions, or from the O that has most of a lone hole, as are a form's distances to the chosen site and to other forms. The film's change leaves out any atom that is added or taken out, with its bonds.", "film's_making": "The film is modelled by 7 cubic, periodic and stoichiometric cells of 162 atoms, with no surface and no hydrogen of their own. A learned potential cooled each from a melt, at 10 K/ps from 1,900 to 700 K, at no pressure. 5 more of this film's cells were dropped for beginning to crystallise. r²SCAN relaxed the cells to zero pressure, though a cube keeps a shear stress of about 1 GPa, and aged them: it put a vacancy (neutral, and +2) or a proton at each O, or a hydride beside each metal atom, relaxed, undid that and relaxed again, and kept any form that was over 0.04 eV lower with no O–O or metal–metal bond. A wider search can still find lower ones. A sputtered or ALD film isn't made so, and its structure may differ.", "known_errors": "At 30 sites of ten such defects in three compositions, r²SCAN's search was repeated with up to twice the starts and other random shakes. Of their 55 forms, 51 kept their energy within 0.05 eV. The other four differed by 0.3 to 0.5 eV (20 to 35% of r²SCAN's mean gap), two each way, so a search can miss a lower form. In cells four times as large, relaxed again in r²SCAN at the lower cutoff and with no new search, 55 formation energies moved by 0.13 eV, and 39 levels by 0.12 (root mean squares; both about 9% of that gap). Those of charged added O, of two holes and of two trapped electrons moved by up to 0.5. At the same structures, 16 r²SCAN levels differed in VASP by 0.04 eV, and 47 formation energies by 0.08 (root mean squares; 3 and 6% of that gap). From each method's conduction edge, 27 two-electron levels of added O, and of N, F or Cl in an O's place, lay on average 0.60 eV higher in r²SCAN than in the RPA with G₀W₀'s edge, and 0.42 higher in HSE06 (20 and 14% of G₀W₀'s gap). DD-PBE0's and HISS's differed from the RPA's by 2 and 4% of it (root mean squares).", "lab_check": "No energy or level of this defect in an amorphous film was compared with a measurement, so those and their trends with composition are unchecked. We found no sound measured energy of a peroxide of In, Ga or Zn. In crystals, the enthalpies of making Li₂O₂, SrO₂ and BaO₂ from their metals' oxides and O₂ were compared with measured ones, at 298 K and with r²SCAN's harmonic modes. HSE06's were too high by 0.29 eV for each added O (a root mean square; 49% of their size), which misses our bar of 0.2 eV, DD-PBE0's by 49%, HISS's by 41% and r²SCAN's by 27%. HSE06's changes between metals were off by 17% of the measured changes, within our bar of 50%. HSE06's gap of amorphous InGaZnO₄ is 21% under measured ones, and DD-PBE0's and HISS's are 8 to 9% over.", "cell": {"atoms": "In36 Zn36 O90", "side_Å": 12.81, "film's_density_g/cm³": 6.32}, "site": "cell 7, site 131, an O that was chosen at random, apart from its cell's others", "cell's_gap_eV": {"r²SCAN": 0.79, "HSE06": 1.88, "DD-PBE0": 2.55, "HISS": 2.76, "HSE06, relaxed": 1.96}, "calculated_static_permittivity_in_the_correction": 14.6, "charges": [{"charge": "0", "starting_structures": "51", "it_is": "a peroxide ion", "bonds": ["O–O at 1.470 Å"], "its_anions": [{"atom": "O", "its_metals_(and_how_many_O_each_has)": "Zn at 2.02 Å (4 O), In at 2.24 Å (6 O)", "Bader_charge_e": -0.72}, {"atom": "O", "its_metals_(and_how_many_O_each_has)": "In at 2.19 Å (6 O), In at 2.32 Å (6 O)", "Bader_charge_e": -0.7}], "from_the_chosen_site_Å": 3.3, "film's_change": {"furthest_move": "O by 0.86 Å", "move_over_0.5_Å": "2 O and 1 Zn", "bonds_broken": "2 In–O and 1 Zn–O", "bonds_made": "1 Zn–O"}, "atoms_within_3.5_Å_xyz": "O 0.73 0.00 0.02; O -0.73 0.00 -0.02; Zn 1.51 0.15 1.88; O -0.01 0.33 -2.51; In 1.52 -2.08 -0.21; In -1.79 0.58 1.80; In -1.75 1.43 -1.54; Zn -0.87 -1.41 -2.19; Zn 1.28 2.47 0.20; O -0.08 -0.39 2.82; O -0.60 3.03 -0.50; O -3.16 0.57 0.11; In 2.12 0.38 -2.54; O 2.64 -1.36 1.51; O 0.41 -2.80 -1.80; Zn -3.03 -1.48 0.03; O -2.42 -1.52 1.91; O -0.77 2.49 2.29; O 2.24 2.22 -1.45; O 2.11 1.96 1.98", "its_own_atoms'_wavenumbers_cm⁻¹": [885, 498, 382, 342, 286, 213], "formation_energy_eV": {"r²SCAN": 0.21, "HSE06": 0.35, "DD-PBE0": 0.34, "HISS": 0.25}, "to_add_for_a_free_energy_eV": {"against": "0.2 bar of O₂"}}, {"charge": "−1", "starting_structures": "8, of which 2 spread the hole over many atoms", "its_anions": [{"atom": "O", "its_metals_(and_how_many_O_each_has)": "Zn at 1.94 Å (4 O), Zn at 2.14 Å (5 O), In at 2.17 Å (6 O), In at 2.19 Å (5 O)", "Bader_charge_e": -1.14, "spin": 0.26}], "atoms_with_at_least_0.1_of_the_hole's_spin": [{"atom": "O", "its_metals_(and_how_many_O_each_has)": "Zn at 2.02 Å (5 O), In at 2.10 Å (5 O), In at 2.27 Å (6 O)", "Bader_charge_e": -1.0, "spin": 0.49, "is_the_defect's_own_atom": false}, {"atom": "O", "its_metals_(and_how_many_O_each_has)": "Zn at 1.94 Å (4 O), Zn at 2.14 Å (5 O), In at 2.17 Å (6 O), In at 2.19 Å (5 O)", "Bader_charge_e": -1.14, "spin": 0.26, "from_the_first_Å": 2.36, "is_the_defect's_own_atom": true}], "from_the_chosen_site_Å": 5.01, "film's_change": {"furthest_move": "Zn by 1.40 Å", "move_over_0.5_Å": "1 Zn, 7 O and 2 In", "bonds_broken": "4 In–O and 3 Zn–O", "bonds_made": "5 In–O and 3 Zn–O"}, "atoms_within_3.5_Å_xyz": "O 0.00 0.00 0.00; Zn 1.30 -1.09 -0.93; Zn -1.49 -1.48 0.36; In -0.10 0.34 2.14; In 0.22 1.66 -1.41; O -2.09 0.32 1.05; O 1.78 0.33 -2.19; O 2.81 -0.45 0.19; O -0.62 -1.78 2.18; O -1.93 -1.72 -1.60; O 1.33 2.91 -0.08; O -0.58 0.71 -3.15; Zn -2.16 -0.11 -2.60; O -1.61 2.69 -1.30", "formation_energy_eV": {"r²SCAN": 0.3, "HSE06": 0.61, "DD-PBE0": 0.31, "HISS": 0.11, "HSE06, relaxed": 0.5}, "of_which_the_images'_correction_in_r²SCAN_eV": 0.05, "the_hole_as_it_relaxed_in_HSE06_directly,_with_that_method's_lengths_and_spins": {"its_anions": [{"atom": "O", "its_metals_(and_how_many_O_each_has)": "Zn at 1.98 Å (4 O), Zn at 2.09 Å (5 O), In at 2.15 Å (6 O), In at 2.17 Å (5 O)", "spin": 0.16}], "atoms_with_at_least_0.1_of_the_hole's_spin": [{"atom": "O", "its_metals_(and_how_many_O_each_has)": "Zn at 2.10 Å (5 O), In at 2.13 Å (5 O), In at 2.33 Å (6 O)", "spin": 0.75, "is_the_defect's_own_atom": false}, {"atom": "O", "its_metals_(and_how_many_O_each_has)": "Zn at 1.98 Å (4 O), Zn at 2.09 Å (5 O), In at 2.15 Å (6 O), In at 2.17 Å (5 O)", "spin": 0.16, "from_the_first_Å": 2.34, "is_the_defect's_own_atom": true}], "from_the_chosen_site_Å": 5.02, "from_the_other_charges'_forms_Å": {"0": 1.8, "−2": 2.5}, "film's_change": {"furthest_move": "Zn by 1.33 Å", "move_over_0.5_Å": "1 Zn, 5 O and 2 In", "bonds_broken": "4 In–O and 3 Zn–O", "bonds_made": "5 In–O and 2 Zn–O"}, "formation_energy_eV": {"HSE06, relaxed": 0.5}}}, {"charge": "−2", "starting_structures": "48", "it_is": "an oxide ion", "its_anions": [{"atom": "O", "its_metals_(and_how_many_O_each_has)": "Zn at 1.98 Å (5 O), In at 2.02 Å (5 O), In at 2.19 Å (6 O)", "Bader_charge_e": -1.27}], "from_the_chosen_site_Å": 6.53, "film's_change": {"furthest_move": "Zn by 1.37 Å", "move_over_0.5_Å": "1 Zn, 7 O and 2 In", "bonds_broken": "4 In–O and 3 Zn–O", "bonds_made": "6 In–O and 4 Zn–O"}, "atoms_within_3.5_Å_xyz": "O 0.00 0.00 0.00; Zn 0.68 -1.64 -0.87; In -1.66 0.90 -0.74; In 2.00 0.09 0.89; O 2.29 -0.35 -1.20; O 1.58 -2.06 0.99; O -2.29 1.09 1.31; O 0.98 0.75 2.67; O -2.19 -0.88 -1.87; Zn -0.80 1.68 2.50; O 0.27 -1.98 -2.85", "its_own_atoms'_wavenumbers_cm⁻¹": [632, 374, 227], "formation_energy_eV": {"r²SCAN": -0.24, "HSE06": -0.4, "DD-PBE0": -1.0, "HISS": -1.41, "HSE06, relaxed": -0.44}, "of_which_the_images'_correction_in_r²SCAN_eV": 0.26, "to_add_for_a_free_energy_eV": {"against": "0.2 bar of O₂"}}], "between_the_charges'_forms_in_r²SCAN_Å": {"0 and −1": 1.8, "0 and −2": 4.1, "−1 and −2": 2.6}, "levels_from_the_conduction_edge_eV": {"(0/−2)": {"r²SCAN": -0.23, "HSE06": -0.38, "DD-PBE0": -0.67, "HISS": -0.83}, "(0/−1)": {"r²SCAN": 0.09, "HSE06": 0.25, "DD-PBE0": -0.04, "HISS": -0.14}, "(−1/−2)": {"r²SCAN": -0.54, "HSE06": -1.01, "DD-PBE0": -1.31, "HISS": -1.52, "HSE06, relaxed": -0.94}}, "those_levels_over_the_valence_edge_eV": {"(0/−2)": {"r²SCAN": 0.56, "HSE06": 1.51, "DD-PBE0": 1.88, "HISS": 1.92}, "(0/−1)": {"r²SCAN": 0.88, "HSE06": 2.14, "DD-PBE0": 2.52, "HISS": 2.61}, "(−1/−2)": {"r²SCAN": 0.24, "HSE06": 0.88, "DD-PBE0": 1.24, "HISS": 1.23, "HSE06, relaxed": 1.01}}, "correlation_energy_U,_the_second_electron's_level_less_the_first's_eV": {"r²SCAN": -0.64, "HSE06": -1.26, "DD-PBE0": -1.28, "HISS": -1.38}, "stablest_of_these_charges_at_the_conduction_edge,_before_any_hop": {"r²SCAN": "−2", "HSE06": "−2", "DD-PBE0": "−2", "HISS": "−2"}, "those_methods_agree_on_it": true, "notes": ["At charge 0, relaxing in HSE06 led to another structure, with a move of 0.7 Å, so that has no value.", "At charge 0, the film doesn't go back once the defect is undone, but in r²SCAN stays 0.12 eV over where it began.", "At charge −1, the film doesn't go back once the defect is undone, but in r²SCAN stays 0.47 eV over where it began.", "At charge −2, the film doesn't go back once the defect is undone, but in r²SCAN stays 0.47 eV over where it began."], "note_on_the_runs": "A run of rough relaxations has up to four, with the time of all and the steps of the longest.", "run_times": ["rough r²SCAN relaxations of a search, in our DFT code, 40 runs (162 to 163 atoms): 104 to 1,805 s each on 4 vCPUs (AMD EPYC, Intel Xeon).", "relaxations with a learned potential, and not DFT, 2 runs (163 atoms): 9 s each on one shared H100.", "r²SCAN relaxation and single point, in our DFT code, 6 runs (162 to 163 atoms): 170 to 338 s each on 8 vCPUs (AMD EPYC, Intel Xeon).", "single points in HSE06, DD-PBE0, HISS, with the search for lower states, in our DFT code, 3 runs (163 atoms): 39 to 115 s each on one H100.", "HSE06 relaxation and single point, in our DFT code, 4 runs (163 atoms): 27 to 63 s each on one H100.", "r²SCAN force constants by finite differences, in our DFT code, 3 runs (162 to 163 atoms): 152 to 705 s each on 8 vCPUs (AMD EPYC, Intel Xeon).", "the molecule O₂ in each method, in our DFT code (2 atoms): 44 s on one H200.", "rough r²SCAN relaxations of a search, in our DFT code (162 atoms): 11 s on one H200.", "r²SCAN relaxation and single point, in our DFT code (162 atoms): 11 s on one H200.", "single points in HSE06, DD-PBE0, HISS, with the search for lower states, in our DFT code (162 atoms): 60 s on one H200.", "HSE06 relaxation and single point, in our DFT code (162 atoms): 21 s on one H200.", "single points in r²SCAN, HSE06, DD-PBE0, HISS, with the search for lower states, in our DFT code (162 atoms): 129 s on one H200.", "single points in HSE06, with the search for lower states, in our DFT code (162 atoms): 36 s on one H200."]}